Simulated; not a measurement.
{"step": "SiHF2* → SiF2* + H*", "face": "Ir(211)", "about": "Part of a network of reactions for the thermal atomic layer deposition of Ir on itself. The slab was cut from the crystal at rev-vdW-DF2's lattice (a = 3.859 Å), and is 8.5 Å thick, with its lowest 50% of atoms held. It has (111) terraces three atoms wide, between (100) steps. In rev-vdW-DF2's tests of this slab with Cl, CO and an adatom, a finer k-mesh than the energies' moved an energy of adsorption by up to 0.008 eV (0.4%), a wider cell (where the site was the same) by 0.009 eV (0.5%), and more held layers by 0.02 eV (1.2%), where the percentages are of those energies' mean size.", "method": "Plane-wave PAW DFT in our DFT code. rev-vdW-DF2 made the structures and vibrations, from starts that learned potentials proposed, and r²SCAN+rVV10, optB88-vdW and RPBE are single points on those structures. optB88-vdW is close kin to rev-vdW-DF2, so their agreement shows little, and RPBE has no dispersion, so it binds large fragments too weakly. A star marks what is adsorbed. Each fragment is alone in its cell on a clean face, where a film that grows is crowded and rough. Energies are electronic, with no zero-point energy unless they say so. The slab is Ir72, with its lowest 36 atoms held, in a cell of 1.09 nm² by 25 Å, with a dipole correction. Its k-mesh is 2×2 shifted for structures and 3×3 shifted for energies, which are extrapolated from a Gaussian smearing of 0.2 eV. Each energy had a search for lower electronic states. rev-vdW-DF2's also tested for a magnet, and the other methods have spin only where it found one. Wavenumbers are with the slab held still, so by the reduced mass the stretch of a bond to one of its atoms is too low, by up to about half where that atom is much the lighter. Reactants and products are each at their lowest found, and apart, from runs that aren't among those timed here. Atoms count as bonded within 1.22 times the sum of their covalent radii plus 0.1 Å, and hollows of different stacking aren't told apart.", "search": "The learned potential PET-MAD began 18 scans and 40 guesses with the bonds half made, and refined the lowest, which it also tried at 24 other places. Another learned potential climbed from 32 copies of the lowest tops. DFT tried 3 of the lowest paths, and a lower one may exist. Moves between sites and conformers are taken to be faster than the step. One calculator jumped between all these structures, which is the likely cause of any warning on its trajectory's energy.", "known_errors": ["Against 15 barriers of small molecules on Ru, Rh, Ir and NiAl, derived from measurements (three are those of functionals that match molecular beams, one of them RPBE), the mean absolute error was 0.41 eV (46% of the mean size) in rev-vdW-DF2, 0.50 (55%) in r²SCAN+rVV10, 0.35 (39%) in optB88-vdW and 0.16 (18%) in RPBE. On average rev-vdW-DF2 put the 7 from the gas 0.56 eV (77%) too low, the 5 splittings on the surface 0.29 eV (31%) too low and the 3 recombinations 0.28 eV (22%) too high. In rev-vdW-DF2, 29 differences between them of over 0.2 eV (0.87 on average) were 58% off, and 86% had the right sign. So rev-vdW-DF2 missed our pass mark (0.2 eV and 25%, with differences under 50% off and 85% right in sign). RPBE met it. Trends between faces are barely tested. No measured case had a halogen, a precursor or a large ligand, or was on Mo or a silicide.", "A random 162 steps were searched again on PET-MAD alone, about three times as hard and from another seed. In rev-vdW-DF2 its top was over 0.1 eV lower (about 14% of a typical barrier) in 24, and that much higher in 11. Only 10 of the lower ones were converged saddles that lead to the products, and those were at most 0.5 eV lower.", "As a test of the program alone, VASP made r²SCAN+rVV10 single points on the same structures for 1099 steps of smaller fragments without spin. Its barriers differed from our DFT code's by a mean 0.004 eV (0.6% of their mean size), and by at most 0.03."], "outcome": "The top is a saddle that was converged on DFT's forces, with a negative curvature along its mode. DFT relaxations from its two sides gave the structures before and after it. Those could stop at 0.05 eV/Å, so either may be a shelf and no true minimum. The saddle's mode hardly changes the reacting Si–H distance, so it's mainly another motion, such as a turn, a slide or an approach to the slab.", "top_above_the_reactants_eV": {"rev-vdW-DF2": 0.04, "r²SCAN+rVV10": 0.06, "optB88-vdW": 0.05, "RPBE": 0.01, "range": "0.05 eV, of values near zero (0.02 eV without RPBE)"}, "reaction_energy_eV": {"rev-vdW-DF2": -1.35, "r²SCAN+rVV10": -1.51, "optB88-vdW": -1.23, "RPBE": -1.29, "range": "0.28 eV, 21% of their mean size (0.28 eV without RPBE)", "signs": "agree"}, "rates": {"about": "By transition-state theory, at kT/h over the highest in free energy of the top and the two sides, with no tunnelling, diffusion or count of equivalent paths. Where two fragments meet, a constant is per site, and is to be multiplied by both coverages. The adsorbate's atoms vibrate harmonically on a rigid slab, with imaginary modes and those under 50 cm⁻¹ raised to that, which understates the entropy of what is loosely bound.", "°C": [200, 300, 400], "forward": {"rev-vdW-DF2_zero_point_change_to_the_top_eV": -0.01, "rev-vdW-DF2_prefactor_over_the_top_at_300_°C_per_s": "1.6e+12", "log10_rate_constant_per_s": {"rev-vdW-DF2": [11.8, 11.9, 12.0], "r²SCAN+rVV10": [11.6, 11.7, 11.8], "optB88-vdW": [11.7, 11.8, 11.9], "RPBE": [12.2, 12.2, 12.2], "range": [0.6, 0.5, 0.4], "range_without_RPBE": [0.2, 0.2, 0.2]}}, "backward": {"rev-vdW-DF2_zero_point_change_to_the_top_eV": 0.04, "rev-vdW-DF2_prefactor_over_the_top_at_300_°C_per_s": "5.5e+12", "log10_rate_constant_per_s": {"rev-vdW-DF2": [-2.5, 0.2, 2.0], "r²SCAN+rVV10": [-4.4, -1.4, 0.7], "optB88-vdW": [-1.3, 1.2, 2.9], "RPBE": [-1.5, 1.0, 2.7], "range": [3.1, 2.6, 2.2], "range_without_RPBE": [3.1, 2.6, 2.2]}}}, "in_rev-vdW-DF2": {"apart": {"SiHF2*": "Si to 1 Ir", "SiF2*": "Si to 2 Ir", "H*": "H to 2 Ir"}, "along_the_path": {"before": {"eV_against_the_top_on_the_structures_mesh": -0.01, "parting_Si2–H3_Å": 1.49, "bonded": "Si to 1 Ir"}, "top": {"eV_against_the_top_on_the_structures_mesh": 0.0, "parting_Si2–H3_Å": 1.5, "bonded": "Si to 1 Ir"}, "after": {"eV_against_the_top_on_the_structures_mesh": -1.43, "parting_Si2–H3_Å": 2.89, "bonded": "Si to 2 Ir; H to 2 Ir"}}, "at_the_top": {"bonds_to_the_slab_Å": {"Si2–Ir(s)": [2.35]}, "own_bonds_Å": {"F1–Si2": 1.61, "Si2–H3": 1.5, "Si2–F4": 1.61}, "bader_charge_e": 0.38, "bader_charges_e": {"F1": -0.86, "Si2": 2.72, "H3": -0.63, "F4": -0.85}, "work_function_eV": {"clean": 5.53, "with_it": 6.03}, "d_band_centre_of_the_bonded_atoms_when_clean_eV": -1.9, "largest_move_of_a_slab_atom_Å": 0.02, "wavenumbers_cm-1": "36i 32 35 142 162 293 326 744 769 794 861 2075", "structure_Å": "F1 0.00 0.00 2.24; Si2 -1.57 -0.25 1.99; H3 -2.22 1.10 2.15; F4 -2.07 -1.12 3.24; Ir(s) -2.07 -1.42 0.02"}}, "run_times": ["a search for a fragment's poses with the learned potential PET-MAD (76 atoms): 438 s on 16 vCPUs (AMD EPYC).", "a search for a step's saddles with the learned potential PET-MAD (76 atoms): 858 s on 16 vCPUs (Intel Xeon).", "rev-vdW-DF2 search for a saddle and its ends in our DFT code, with the learned potential PET-MAD choosing the steps, 2 runs (76 atoms): 928 to 1,163 s each on 16 vCPUs (Intel Xeon).", "rev-vdW-DF2 relaxation of a slab in our DFT code (72 atoms): 37 s on 16 vCPUs (AMD EPYC).", "rev-vdW-DF2 single point on a slab in our DFT code, with a search for lower electronic states, 3 runs (72 to 76 atoms): 23 to 710 s each on 16 vCPUs (AMD EPYC, Intel Xeon).", "r²SCAN+rVV10 single point on a slab in our DFT code, with a search for lower electronic states, 2 runs (72 to 76 atoms): 120 to 186 s each on 16 vCPUs (AMD EPYC).", "optB88-vdW single point on a slab in our DFT code, with a search for lower electronic states, 2 runs (72 to 76 atoms): 48 to 81 s each on 16 vCPUs (AMD EPYC).", "RPBE single point on a slab in our DFT code, with a search for lower electronic states, 2 runs (72 to 76 atoms): 37 to 44 s each on 16 vCPUs (AMD EPYC).", "searches for saddles and their ends with a learned potential, and not DFT (76 atoms): 16 s on one shared H100.", "rev-vdW-DF2 force constants of an adsorbate by finite differences in our DFT code (76 atoms): 1,468 s on 16 vCPUs (Intel Xeon)."]}